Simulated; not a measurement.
{"formula": "TlCdCl3", "space_group": "Pnma", "property": "lattice thermal conductivity", "of": {"temperature_K": 300}, "method": {"name": "the phonons' Boltzmann equation with three-phonon, four-phonon and isotope scattering, and wave-like tunnelling between branches, on forces from r²SCAN+rVV10", "program": "The DFT code, phono3py 4.13 and FourPhonon 1.3, with our own scripts for the force constants", "known_error": "In our tests near 300 K, some in PBEsol, crystals that were too anharmonic for this method or had imaginary modes came out at 0.3 to 4 times the measured value."}, "notes": ["Wavevectors q are in the reciprocal axes of the conventional cell.", "The vibrations are calculated without spin–orbit coupling, which can shift them with such heavy atoms.", "The remaining notes are on the crystal's structure and ground state.", "Without spin–orbit coupling, the gap in r²SCAN+rVV10 of a halide of Tl or Pb is typically about 10% too narrow.", "With spin–orbit coupling a gap in r²SCAN+rVV10 is usually too narrow, so it needn't be nearer the real one than the gap without."], "caution": "Some of these results are doubtful; see the notes after them.", "structure": {"cell": {"a": 8.857, "b": 3.942, "c": 14.735}, "sites": [["Tl", "4c", 0.0702, 0.25, 0.176], ["Cd", "4c", 0.3323, 0.25, 0.9431], ["Cl", "4c", 0.2096, 0.25, 0.7876], ["Cl", "4c", 0.3341, 0.25, 0.5048], ["Cl", "4c", 0.4751, 0.25, 0.103]], "relaxed_in": "r²SCAN+rVV10", "starting_structure": "a calculated one from the Materials Project"}, "values": {"conductivity_W_per_m_K": null}, "ground_state": {"method": "r²SCAN+rVV10", "program": "dft", "energy_above_hull_meV_per_atom": 0, "magnetic_order": "none"}, "notes_on_the_results": {"notes": ["The conductivity isn't settled, since at 300 K the calculated widths of its phonons are on average 8.0% of their frequencies, and we trust this perturbation theory only up to 8%. The fitted force constants give no imaginary phonon.", "The solution itself came to 0.60 W/(m K), as a mean over directions. That and the figures below may be far off, and count as no values. In our tests, crystals that were too anharmonic mostly came out at 0.4 to 0.9 times their measured conductivities, but CuI at 4 times. The force constants were fitted to the forces in 70 randomly displaced supercells, with Born charges found by perturbation theory with r²SCAN.", "By direction, the solution came to 0.49 W/(m K) along a, 0.81 along b and 0.48 along c.", "The heat capacity is 1.55 MJ/(m³ K). In displacements as large as classical thermal motion's, the cubic forces are 25% of the harmonic ones. The strongest bonds set that figure, which says little of a loosely held atom. Over all the modes, most of which carry little heat, the phonons' widths are on average 8.0% of their frequencies. Four-phonon collisions make 17% of the scattering of those that carry the heat.", "Half of the heat is carried by phonons below 22 cm⁻¹, and nine tenths below 96, in a spectrum that reaches 245. Half is carried by free paths of over 15 nm, in modes that hold 0.58% of the heat capacity. Half is carried by phonons that are faster than 1.3 km/s, and half by those that live longer than 9.7 ps. These medians follow whichever modes still carry the heat, so more scattering can raise them.", "By frequency, in steps of 20 cm⁻¹ from zero, the shares of the heat are 44, 28, 10, 4, 4, 2, 1 and 2%, with 5% above 160. By branch, counted from the lowest at each wavevector, the first 6 carry 24, 16, 13, 3, 10 and 1%, and the other 54 together 32%.", "These are the 8 modes with the largest shares of the heat on this mesh of 315 wavevectors, each with its number of equivalent wavevectors, its frequency, speed and lifetime, and their joint share: branch 3 at q = (0, 1/15, 0), ×2, 17 cm⁻¹, 2.7 km/s, 34 ps, 4.9%; branch 3 at q = (1/7, 0, 0), ×2, 13 cm⁻¹, 2.4 km/s, 40 ps, 4.0%; branch 1 at q = (0, 1/15, 0), ×2, 9 cm⁻¹, 1.6 km/s, 76 ps, 3.5%; branch 1 at q = (1/7, 1/15, 1/3), ×8, 14 cm⁻¹, 1.3 km/s, 23 ps, 2.8%; branch 5 at q = (0, 1/15, 1/3), ×4, 27 cm⁻¹, 2.4 km/s, 11 ps, 2.8%; branch 1 at q = (1/7, 1/15, 0), ×4, 10 cm⁻¹, 1.2 km/s, 51 ps, 2.6%; branch 2 at q = (0, 0, 1/3), ×2, 11 cm⁻¹, 1.4 km/s, 43 ps, 2.6%; branch 5 at q = (1/7, 0, 1/3), ×4, 26 cm⁻¹, 2.5 km/s, 9.7 ps, 2.6%. The modes nearest Γ also stand for the longer waves that the mesh misses, so their shares, and those of the lowest frequencies, depend on the mesh. The four-phonon rates are sampled at random, so the lifetime and share of a mode that is scattered mostly that way can be far off.", "It would be 16% higher without four-phonon scattering, the same with one isotope of each element, and the same by relaxation times, which treat every collision as resisting the flow. Tunnelling between modes gives 29% of it, or 0.17 W/(m K), which is left out of the shares of the heat above. Our own correction for the longest sound waves, which phono3py's mesh samples poorly, gives 12% of the conductivity. In grains of 100 nm, whose walls scatter every phonon, it is 0.51 W/(m K), or 85% as much. That includes 0.17 W/(m K) of tunnelling, which was calculated again with the walls' scattering added to the modes' widths. Of the heat in those grains, tunnelling aside, half is carried below 26 cm⁻¹ and nine tenths below 113, and the lowest three branches carry 46%. With tunnelling, the conductivity within such a grain is 0.42 W/(m K) along a, 0.70 along b and 0.41 along c. Tunnelling isn't calculated again for the mean values without four-phonon scattering and with one isotope of each element, but is held at 0.17 W/(m K).", "By the fitted force constants, the lowest optical mode at Γ is 26 cm⁻¹, moving the atoms mostly along a, with 92% of its kinetic energy on Tl; and the lowest mode of the waves that double the cell, at q = (0, 0, 1/2), is 16 cm⁻¹, moving the atoms mostly along a, with 57% of its kinetic energy on Tl, 23% on Cd and 21% on Cl. Under 40 cm⁻¹ the fit can be off by tens of cm⁻¹, and can hide a weak instability. A mode can be low because its atoms are heavy, so these shares needn't show which atom is held most loosely.", "At 300 K its phonons are strongly damped. Heat then also shifts their frequencies, which is left out, and can change the value by a third or more.", "A separate calculation of its harmonic spectrum, by frozen waves, found no imaginary mode at its own wavevectors."]}, "run_times": {"this_property": ["Drawing of randomly displaced supercells: 2 s on 4 vCPUs (AMD EPYC).", "r²SCAN+rVV10 single point, 74 runs: from 7 s (60 atoms, 2 k-points) to 30 s (60 atoms, 4 k-points) on 16 vCPUs, summing to 17 min.", "r²SCAN DFPT permittivity and Born charges with their ground state (20 atoms, 20 k-points, further k-points of its own for the field's response): 27 s on 16 vCPUs (Intel Xeon).", "phono3py and FourPhonon, phonon Boltzmann transport with three-phonon scattering and randomly sampled four-phonon processes, after a fit of force constants to given forces (20 atoms, 315 three-phonon q-points): 3.5 min on 16 vCPUs (AMD EPYC).", "Together these used 5.6 vCPU-hours."]}}